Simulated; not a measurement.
{"formula": "TiFe4Pt", "space_group": "F-43m", "property": "optical response and colour of a metal", "method": {"name": "r²SCAN", "program": "dft", "known_error": "In our tests on 21 metals, its reflectance near 633 nm missed the measured one by 4 percentage points in the median, but by 19 to 28 in copper, TiN and AuAl₂, and in an earlier test by 38 in VN."}, "notes": ["The spectrum is that of independent particles, without local fields or spin–orbit coupling. The free electrons' damping isn't calculated, but taken as 0.1 eV. The transitions between bands are smeared by 0.1 eV, and their lifetimes, which would smooth peaks and dips, are left out.", "A reflectance is a flat surface's at normal incidence, and the colour is that of its mirror reflection in daylight. They and ε are means over polarisations. The film is free-standing and has that mean ε, and the sunlight is AM1.5G. The sphere is far smaller than the wavelength, and a value for a range is a mean over photon energy.", "These are the figures of the magnetic order that is given, and can change much with that order. The plasma energy and colour can be far off if the moments are false.", "The lowest plasmon is taken as the first energy at which ε₁ rises through zero with an ε₂ under 2, or under 5 if that zero is sharp. The strongest peak of energy loss can lie far higher. Over 8 eV ε₁ often grazes zero, so the plasmon can be many eV wide, and another zero could have counted. Its energy hasn't been tested against measurement.", "The remaining notes are on the crystal's structure and ground state.", "r²SCAN puts the magnetic metals Cr, Fe and Co too low in energy beside many of their compounds, so one that has been made can seem unstable, most of all where that element is among its competing phases.", "r²SCAN can give a metal moments that are too large, or that the real one lacks, and can choose the wrong order."], "structure": {"cell": {"a": 6.784}, "sites": [["Ti", "4a", 0, 0, 0], ["Fe", "16e", 0.6253, 0.6253, 0.6253], ["Pt", "4c", 0.25, 0.25, 0.25]], "relaxed_in": "r²SCAN", "starting_structure": "a calculated one from the Alexandria database"}, "values": {"unscreened_plasma_energy_of_free_electrons_eV": 3.0, "lowest_plasmon_eV": 19.24, "interband_onset_eV": null, "reflectance_percent": {"450 nm": 53, "550 nm": 61, "633 nm": 61, "650 nm": 62}, "permittivity_at_633_nm": {"ε1": -3.4, "ε2": 29}, "interband_ε2": {"0.5 eV": 69, "0.75 eV": 60, "1 eV": 64, "1.25 eV": 39, "1.5 eV": 38, "2 eV": 29, "3 eV": 16, "5 eV": 7.8}, "plasmonic_quality_−ε1/ε2_at_633_nm": 0.12, "colour_CIELAB": {"L*": 82, "a*": -1, "b*": 7, "C*": 7}, "sunlight_absorbed_by_an_opaque_piece_percent": 38, "daylight_through_a_10_nm_film_percent": 18, "absorption_of_a_small_sphere_in_water_um2_per_um3": {"400 to 700 nm": 13, "700 to 1350 nm": 3.5}, "mean_interband_ε2_from_800_to_2500_nm": 53}, "ground_state": {"method": "r²SCAN", "program": "dft", "energy_above_hull_meV_per_atom": 84, "magnetic_order": "ferrimagnetic"}, "notes_on_the_results": {"notes": ["The mean ε₁ first rises through zero at 0.34 eV, but with an ε₂ of 99 that is too damped to count as a plasmon. The lowest zero that is sharp, or has little loss, is the plasmon at 19.24 eV.", "Up to 8 eV, the mean ε₂ of the transitions between bands has a local peak of 16 at 3.7 eV. It is already over 1 at 0.3 eV, the lowest energy that is looked at, so no onset is given. A clear window, in which it stays under 1 just above the plasmon, is looked for only where the plasmon lies under 5 eV.", "The absorption of a small sphere of it in water has no strong, clear peak between 0.5 and 5 eV, but rises to 63 μm² per μm³ by 5 eV. The sphere's plasmon needs ε₁ near −3.5 and a small ε₂."]}, "run_times": {"this_property": ["r²SCAN single point with independent-particle optics (6 atoms, 11×11×11 k-mesh, 109 bands, k·p interpolation between the k-points, spin-polarised): 1.8 min on 4 vCPUs (AMD EPYC)."]}}